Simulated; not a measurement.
{"formula": "Ba3InSe4Br", "space_group": "I4/mcm", "property": "point defect", "of": {"defect": "Se on Br's site"}, "method": {"name": "r²SCAN+rVV10 supercell at one k-point, searched from several starting structures in PBEsol, corrected for its size, and set against HSE06's band edges", "program": "VASP 6.6.1, with our DFT code for the band edges and the permittivity, and pydefect 0.10.1 for the correction", "known_error": "This sort of defect wasn't checked systematically, but donors' levels deeper than 0.1 eV were 0.4 eV from measured ones on average, and anion vacancies' 0.6 eV, and localised holes were up to 0.8 eV too deep; formation energies were 0.5 eV off for Schottky and Frenkel pairs, nearly all in halides, and a like calculation of neutral oxygen vacancies was 0.8 eV off."}, "notes": ["Charges from +3 to −1 were calculated, in a supercell of 54 atoms whose images lie 9.7 Å apart. There, at one mean-value k-point, away from Γ, VASP relaxed 18 defect structures with PBEsol, and then, with r²SCAN+rVV10, the best at each charge that the defect held. A relaxation stops, often at its first step in the second functional, once it is predicted to gain under 4 meV more in the first or 8 meV in the second, and that gain is counted. One that runs out of steps may have up to 50 meV left. The size correction (after Kumagai and Oba) uses a static permittivity of 16 to 20 by axis.", "The remaining notes are on the crystal's structure and ground state.", "The gap in r²SCAN+rVV10 is typically 20 to 30% too narrow, by our tests."], "caution": "Some of these results are doubtful; see the notes after them.", "values": {"host_band_gap_eV": 3.15, "stable_charges": [3, 1, 0, -1], "transition_levels": [{"charges": "+3/+1", "above_valence_band_eV": 0.23, "below_conduction_band_eV": 2.91}, {"charges": "+1/0", "above_valence_band_eV": null, "below_conduction_band_eV": null}, {"charges": "0/-1", "above_valence_band_eV": 0.74, "below_conduction_band_eV": 2.41, "kind": "hole localised at the defect"}], "formation_energy_with_fermi_level_at_valence_band_top_eV": {"+3": -0.29, "+2": 0.05, "+1": 0.18, "0": 0.63, "-1": 1.37}, "formation_energy_with_fermi_level_in_mid_gap_eV": -0.21, "growth_for_these_energies": {"favours_the_defect": "most", "chemical_potentials_from_elements_at_0_K_eV": {"Se": -0.14, "Br": -1.54}, "in_equilibrium_with": ["solid BaSe from the Materials Project", "solid Ba₂In₂Se₅ from the Materials Project", "solid BaSe₃ from the Materials Project"]}, "opposite_growth": {"chemical_potentials_from_elements_at_0_K_eV": {"Se": -1.38, "Br": -2.13}, "in_equilibrium_with": ["elemental In", "solid BaBr₂ from the Materials Project", "solid BaSe from the Materials Project"], "adds_to_formation_energy_eV": 0.65}, "unpaired_electrons": {"+3": 0, "+1": 0, "0": 1, "-1": 0}, "capture_of_a_carrier": {"charge_before": 0, "captures": "electron", "zero_phonon_line_eV": 2.41, "relaxation_energy_eV": 0.61, "mean_phonon_energy_meV": 12, "huang_rhys_factor": 49.7, "classical_barrier_to_nonradiative_capture_eV": 1.34, "emission_peak_if_radiative_eV": 1.8, "emission_width_at_300_K_eV": 0.42}}, "structure": {"cell": {"a": 8.663, "c": 14.992}, "sites": [["Ba", "4a", 0, 0, 0.25], ["Ba", "8h", 0.1506, 0.6506, 0], ["In", "4b", 0, 0.5, 0.25], ["Se", "16l", 0.1614, 0.6614, 0.3578], ["Br", "4c", 0, 0, 0]], "relaxed_in": "r²SCAN+rVV10", "starting_structure": "a calculated one from the Open Quantum Materials Database"}, "ground_state": {"method": "r²SCAN+rVV10", "program": "our DFT code", "energy_above_hull_meV_per_atom": 0, "magnetic_order": "none"}, "notes_on_the_results": {"notes": ["Aligned by the mean electrostatic potential, HSE06's valence-band top lies 0.31 eV below r²SCAN+rVV10's, and its conduction-band bottom 0.20 eV above r²SCAN+rVV10's, whose gap is 2.64 eV with the supercell's settings. Unless it is said below, a deep level stays put while those edges move, so its depth changes by that edge's shift.", "The level (+3/+1) takes more than one electron at once (negative U), and there the charge +2 lies 0.10 eV higher. The level (+1/0) isn't settled, since if the localised hole comes out too deep, it comes out too near the valence band. The crossing (+1/−1) doesn't depend on that, and lies 0.59 eV above the valence-band top. At the level (0/−1) the hole is localised on a single Se (one with 6 Ba neighbours). Its energy is taken from the orbital that it empties, in the distorted cell with that orbital filled, since r²SCAN would spread it out, and moves with the valence-band top from r²SCAN to HSE06.", "At a charge of −1, it has 6 Ba at 3.22 to 3.46 Å and 8 Se at 3.94 to 3.98 Å, where Br had 6 Ba at 3.30 to 3.75 Å and 8 Se at 3.89 Å. At a charge of +1, it has 5 Se at 2.42 to 4.01 Å and 3 Ba at 3.21 to 3.28 Å, where Br had 6 Ba at 3.30 to 3.75 Å and 8 Se at 3.89 Å (of which 3 Ba are now 3.71 to 4.58 Å away and 3 Se are now 4.36 to 4.60 Å away), and lies 0.9 Å off the site. At a charge of +3, it has 4 Se at 2.42 to 3.65 Å and 2 Ba at 3.12 to 3.33 Å, where Br had 6 Ba at 3.30 to 3.75 Å and 8 Se at 3.89 Å (of which 4 Ba are now 3.80 to 5.51 Å away and 4 Se are now 4.57 to 5.32 Å away), and lies 1.8 Å off the site, and one Ba atom has moved 0.8 Å away from the defect's site. At a charge of 0 the defect has the localised hole. 67% of its orbital is on one Se. The Se's 6 bonds to Ba, of 3.22 to 3.46 Å, lengthen by between 0.04 and 0.40 Å.", "At a charge of 0 the defect can capture an electron from the conduction-band bottom, which frees 2.41 eV. The atoms then move, by 7.2 amu^½ Å in mass-weighted distance, and give 0.61 eV to phonons, so the emission peaks at 1.80 eV. Of that relaxation, 0.21 eV is the correction for the cell's size, mostly for the ions' polarisation beyond it. The motion and its forces are only those within the cell. By the forces that set off that motion, the phonons' mean energy is 12 meV, and so the Huang–Rhys factor is 50. That makes the band 0.20 eV wide at half its height in the cold, and 0.42 eV at 300 K. The two states' parabolas cross 1.3 eV up, which is the classical barrier to capture without light. Any error in HSE06's gap passes into these energies. Stiff modes rule the phonons' mean energy, so the Huang–Rhys factor is a lower bound. In our tests in GaN, this method's emission peaks were 0.15 to 0.9 eV too low.", "That near the valence-band top, and at so high a charge, (+3/+1) may not lie in the gap at all, given the error of the correction for the cell's size.", "By this method a hole also traps itself in the perfect crystal, by 0.37 eV, so no more than the rest of its depth binds it to the defect.", "These numbers aren't settled, and are only for information. Counted from the valence-band top, the runs put the level (+1/0) at 0.45 eV.", "Br₂ is taken as no richer than at 1000 K and 1 bar, and all else is at 0 K. With the Fermi level less than 0.10 eV above the valence-band top, or less than 1.78 eV below the conduction-band bottom, its energy is below zero, so it would form until it had pushed the Fermi level back.", "The level (+3/+1) lies inside r²SCAN's own valence band, and would leave the gap if it moved with that edge to HSE06's. By this method, the last hole at a charge of +3 is bound hardly more deeply, if at all, than one that traps itself in the perfect crystal, which gains 0.37 eV with its self-interaction avoided. So it may belong or pass to the host, and that charge may not be stable. The charge 0 is stable by only 0.15 eV, which is within this method's error, so it may not be stable at all. Only the nearest neighbours are listed, so longer bonds may be left out. HSE06 often makes so wide a gap too narrow, by a few tenths of an eV or, in the widest, by over 2 eV, so levels may lie further from one edge or both than is given, and one just inside the true gap may be missed. The edges' error also passes into the formation energies of charged states, and of those with a shallow or localised carrier."]}, "run_times": {"this_property": ["Our DFT code, r²SCAN single point, 2 runs (18 atoms): 13 s (16 k-points) and 21 s (75 k-points) on 4 vCPUs (AMD EPYC).", "Our DFT code, r²SCAN single point with band energies (18 atoms, 16 k-points, bands at 37 k-points): 15 s on 16 vCPUs (AMD EPYC).", "Our DFT code, r²SCAN single point with band energies, 2 runs (18 atoms, 16 k-points): 19 s (bands at 6 k-points) and 26 s (bands at 13 k-points) on 4 vCPUs (AMD EPYC).", "Our DFT code, HSE06 single point with band energies (18 atoms, 16 k-points, bands at 2 k-points): 2.0 min on 16 vCPUs (Intel Xeon).", "Our DFT code, r²SCAN single point with band energies (18 atoms, 32 k-points, bands at 4 k-points): 9 s on 4 vCPUs (AMD EPYC).", "Our DFT code, r²SCAN DFPT Γ-point phonons, permittivity and Born charges with their ground state (18 atoms, 32 k-points, further k-points of its own for the field's response): 92 s on 16 vCPUs (Intel Xeon).", "pydefect, finite-size charge corrections, 27 runs: 2 to 6 s each on 4 vCPUs, summing to 76 s.", "Its runs, timed or not, include those on the perfect crystal, and any on an element, but not those behind its hull of competing phases."]}}